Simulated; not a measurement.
{"formula": "CaLa2Au8", "space_group": "C2/m", "property": "optical response and colour of a metal", "method": {"name": "r²SCAN", "program": "dft", "known_error": "In our tests on 21 metals, its reflectance near 633 nm missed the measured one by 4 percentage points in the median, but by 19 to 28 in copper, TiN and AuAl₂, and in an earlier test by 38 in VN."}, "notes": ["The spectrum is that of independent particles, without local fields or spin–orbit coupling. The free electrons' damping isn't calculated, but taken as 0.1 eV. The transitions between bands are smeared by 0.1 eV, and their lifetimes, which would smooth peaks and dips, are left out.", "A reflectance is a flat surface's at normal incidence, and the colour is that of its mirror reflection in daylight. They and ε are means over polarisations. The film is free-standing and has that mean ε, and the sunlight is AM1.5G. The sphere is far smaller than the wavelength, and a value for a range is a mean over photon energy.", "r²SCAN puts the filled d bands of Au too high, so any transitions from them begin too low, in a true metal by some tenths of an eV. r²SCAN misplaces the f levels of La, so the transitions from or to them are unreliable.", "The lowest plasmon is taken as the first energy at which ε₁ rises through zero with an ε₂ under 2, or under 5 if that zero is sharp. The strongest peak of energy loss can lie far higher. Over 8 eV ε₁ often grazes zero, so the plasmon can be many eV wide, and another zero could have counted. Its energy hasn't been tested against measurement."], "structure": {"cell": {"a": 7.948, "b": 15.456, "c": 5.257, "beta": 129.49}, "sites": [["Ca", "2a", 0, 0, 0], ["La", "4h", 0, 0.3156, 0.5], ["Au", "4g", 0, 0.1989, 0], ["Au", "4i", 0.4944, 0, 0.745], ["Au", "8j", 0.225, 0.1292, 0.7392]], "relaxed_in": "r²SCAN", "starting_structure": "a calculated one from the Alexandria database"}, "values": {"unscreened_plasma_energy_of_free_electrons_eV": 3.43, "least_unscreened_plasma_energy_over_polarisations_eV": 2.89, "polarisation_of_plasmon_and_onset": "in the direction in which the crystal conducts best", "lowest_plasmon_eV": 10.74, "interband_onset_eV": null, "reflectance_percent": {"450 nm": 43, "550 nm": 54, "633 nm": 60, "650 nm": 61}, "permittivity_at_633_nm": {"ε1": -6.9, "ε2": 13}, "interband_ε2": {"0.5 eV": 69, "0.75 eV": 54, "1 eV": 46, "1.25 eV": 30, "1.5 eV": 27, "2 eV": 13, "3 eV": 8.2, "5 eV": 7.0}, "plasmonic_quality_−ε1/ε2_at_633_nm": 0.53, "colour_CIELAB": {"L*": 79, "a*": 0, "b*": 12, "C*": 12}, "sunlight_absorbed_by_an_opaque_piece_percent": 39, "daylight_through_a_10_nm_film_percent": 36, "width_of_hyperbolic_range_eV": 0.0, "absorption_of_a_small_sphere_in_water_um2_per_um3": {"400 to 700 nm": 25, "700 to 1350 nm": 4.7}, "mean_interband_ε2_from_800_to_2500_nm": 43}, "ground_state": {"method": "r²SCAN", "program": "dft", "energy_above_hull_meV_per_atom": 33, "magnetic_order": "none"}, "notes_on_the_results": {"notes": ["The free electrons' plasma energy is 3.43 eV (4.3 perpendicular to the bc plane, 3.0 along c and 2.9 along b). The plasmon is given for light polarised in the direction in which the crystal conducts best. That polarisation's ε₁ first rises through zero at 4.38 eV, but with an ε₂ of 5.2 that is too damped to count as a plasmon. The lowest zero that is sharp, or has little loss, is the plasmon at 10.74 eV.", "For light polarised in the direction in which the crystal conducts best, the ε₂ of the transitions between bands is already over 1 at 0.3 eV, the lowest energy that is looked at, so no onset is given. A clear window, in which it stays under 1 just above the plasmon, is looked for only where the plasmon lies under 5 eV.", "At 633 nm, by axis, ε is −11 + 13i at 27° from a, −6.1 + 13i along b and −3.2 + 14i at 12° from c. Depending on the polarisation, the reflectance runs from 53 to 69%, a contrast of 15 points by the unrounded values.", "The absorption of a small sphere of it in water has no strong, clear peak between 0.5 and 5 eV, but rises to 61 μm² per μm³ by 5 eV. The sphere's plasmon needs ε₁ near −3.5 and a small ε₂.", "From 2.62 eV to 4.38 eV, ε₁ is negative for one polarisation and positive for another, and that is the widest of several such stretches. But to count as hyperbolic it has to be larger in size than ε₂ in both, and no such range is 0.05 eV wide. Within that stretch it comes nearest at 3.51 eV, where ε is −1.1 + 6.2i perpendicular to the bc plane and 1.3 + 7.0i along b."]}, "run_times": {"this_property": ["r²SCAN single point with independent-particle optics (11 atoms, 240 k-points, 120-point k-mesh for the optics, 193 bands, k·p interpolation between the k-points): 73 s on 16 vCPUs (AMD EPYC)."]}}